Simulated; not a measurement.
{"formula": "RbSiAsS4", "space_group": "P2_1/m", "property": "relaxed structure and formation energy", "method": {"name": "r²SCAN+rVV10", "program": "dft"}, "notes": ["The hull is built from a list of measured and predicted phases of these elements, in the same method. Most of those were relaxed by a learned potential and then loosely by DFT, which in a few left the potential's cell as it was.", "A label such as S1 counts that element's sites, in the structure's order.", "Our list of phases has no other structure of this formula, so none was compared.", "The gap in r²SCAN+rVV10 is typically 20 to 30% too narrow, by our tests."], "caution": "Some of these results are doubtful; see the notes after them.", "structure": {"cell": {"a": 6.423, "b": 6.532, "c": 9.152, "beta": 110.38}, "sites": [["Rb", "2e", 0.2299, 0.25, 0.4482], ["Si", "2e", 0.7467, 0.25, 0.8263], ["As", "2e", 0.2824, 0.25, 0.0322], ["S", "2e", 0.9031, 0.25, 0.6671], ["S", "2e", 0.9475, 0.25, 0.071], ["S", "4f", 0.4812, 0.0052, 0.2076]], "relaxed_in": "r²SCAN+rVV10", "before_relaxation": {"source": "a calculated one from the Alexandria database", "space_group": "P2_1/m", "cell": {"a": 7.975, "b": 6.586, "c": 8.731, "beta": 110.07}, "sites": [["Rb", "2e", 0.2328, 0.25, 0.4889], ["Si", "2e", 0.7913, 0.25, 0.8248], ["As", "2e", 0.2288, 0.25, 0.023], ["S", "2e", 0.9123, 0.25, 0.6526], ["S", "2e", 0.9668, 0.25, 0.0788], ["S", "4f", 0.3948, 0.0009, 0.2007]]}}, "values": {"formation_energy_eV_per_atom": -0.778, "energy_above_hull_meV_per_atom": 43, "cohesive_energy_eV_per_atom": 3.78, "band_gap_eV": 2.28, "gap_is_direct": false, "least_direct_gap_eV": 2.35, "density_g_per_cm3": 2.92, "volume_Å3_per_atom": 25.71, "magnetic_order": "none", "dimensions_of_bonding": 3, "is_polar": false, "nearest_neighbours_Å": {"Si–S": 2.04, "As–S": 2.3, "Rb–S": 3.29}, "neighbours": {"Rb": "9 S (8 at 3.29 to 3.53 and 1 at 4.08 Å) and 1 Si at 3.87 Å [2 more S at 4.81 Å]", "Si": "4 S (1 at 2.04, 1 at 2.16 and 2 at 2.17 Å) [SiS₄ tetrahedron, angles 100 to 118°]", "As": "3 S (1 at 2.30 and 2 at 2.31 Å) [AsS₃ trigonal pyramid]", "S1": "1 Si at 2.04 Å and 4 Rb (1 at 3.37, 2 at 3.45 and 1 at 4.08 Å)", "S2": "1 Si at 2.16 Å, 1 As at 2.30 Å (Si–S–As 95°) and 1 Rb at 3.29 Å", "S3": "1 Si at 2.17 Å, 1 As at 2.31 Å (Si–S–As 105°) and 2 Rb at 3.47 and 3.53 Å"}, "shortest_distances_of_other_pairs_Å": {"Rb–As": 3.94}, "lowest_mixture_of_other_formulas": [{"formula": "Rb2Si2S5", "space_group": "C2/c", "share_of_atoms": 0.643, "formation_energy_eV_per_atom": -1.181, "structure_is_by_analogy": true}, {"formula": "As2S3", "space_group": "P2_1/c", "share_of_atoms": 0.357, "formation_energy_eV_per_atom": -0.172, "structure_is_from": "the Materials Project"}], "energy_above_that_mixture_meV_per_atom": 43}, "notes_on_the_results": {"notes": ["DFT reaches this structure both by itself and after a learned potential has taken the relaxation's first steps. No distortion of lower symmetry was looked for, except any that an order of spins or orbitals brings, so the crystal may be unstable against one.", "The crystal's relaxation moved far from the starting structure.", "Through its 4 S, Si shares corners with 3 As. Through its 3 S, As shares corners with 3 Si. That count leaves out Rb.", "The formation energy is relative to bcc Rb, diamond Si, grey As and orthorhombic S₈.", "No moments survive from a start with parallel spins.", "The band gap is indirect, from the zone-boundary point k = (0.5, 0, −0.5) to Γ. The least direct gap lies at the zone-boundary point k = (0.5, 0, −0.5). Here k is in the reciprocal axes of the conventional cell."], "on_the_method": {"known_error": "On compounds with a large volume per atom in our tests, it missed measured formation enthalpies by 0.06 eV per atom and volumes by 1.7% on average. Its competing phases and elements may have used any of our builds. Put on one zero, their energies agreed within 0.13 meV per atom in nine of ten, but about one magnetic run in fifty ended in another state."}}, "run_times": {"relaxation_and_ground_state": ["The learned potential PET-MAD, first guess at the structure, which DFT may not use (14 atoms): 11 s on 4 vCPUs (AMD EPYC).", "r²SCAN+rVV10 single point, 2 runs (14 atoms, 24 k-points, spin-polarised): 22 to 23 s each on 4 vCPUs (Intel Xeon).", "r²SCAN+rVV10 single point (14 atoms, 120 k-points): 9 s on 16 vCPUs (Intel Xeon).", "r²SCAN+rVV10 relaxation, 4 runs (14 atoms): from 7 s (24 k-points, 2 steps) to 10 s (18 k-points, 9 steps) on 16 vCPUs (Intel Xeon), summing to 34 s.", "r²SCAN+rVV10 single point with band energies, 2 runs (14 atoms, 24 k-points): 10 s (bands at 75 k-points) and 12 s (bands at 53 k-points) on 16 vCPUs (Intel Xeon).", "r²SCAN+rVV10 single point with band energies (14 atoms, 24 k-points, bands at 19 k-points): 16 s on 4 vCPUs (Intel Xeon).", "Together these used 22 vCPU-minutes."]}}